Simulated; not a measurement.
{"material": "amorphous Si₅₁Al₃₄La₁₅ oxynitride with 39% N", "nominal_atomic_percent": {"Al": 13.77, "La": 6.08, "N": 23.2, "O": 36.29, "Si": 20.66}, "how_its_cells_were_made": "The learned potential PET-MAD-S 1.6 cooled 6 melts of about 98 atoms (starting temperature 3700 to 4200 K) at 82 to 92 K/ps, with its pressure corrected to DFT's, to 45% of their starting temperature, and then to 300 K in a few ps. VASP, in r²SCAN+rVV10 without spin, then relaxed each glass's atoms and volume at 0 K. Springs kept the hot anions from pairing. So fast a quench leaves more disorder than a real glass has, and the composition may really crystallise or unmix.", "cells": 6, "density": {"method": "The volume that VASP's r²SCAN+rVV10 gave after the learned potential's quench.", "known_error": "It was 4% from the measured density (root mean square) in 45 oxide glasses and dense films.", "g_per_cm3": 3.63}, "thermal_conductivity": {"method": "Calculated by the harmonic theory of Allen and Feldman, in r²SCAN+rVV10 without spin, by our plane-wave PAW DFT code. That relaxed each cell's atoms again at its volume, to 0.003 eV/Å, and found its force constants by perturbation theory, at 500 eV and Γ. They were interpolated to 4×4×4 wavevectors, with the long-ranged forces of the Born charges. A mode's diffusivity sums its couplings to the others by the heat flux, and we gave that sum's delta function a Gaussian's standard deviation of 1.5 to 1.6 meV, which is four spacings of the lower half of the modes. The modes have Bose–Einstein statistics, and the structure is frozen at every temperature. Anharmonicity, the long free paths of sound waves, any electrons' heat and a film's interfaces are left out.", "known_error": "It usually reads low, and it failed its check on films. For about 55 bulk oxide glasses at room temperature, it gave a median 0.8 of the measured value, and 0.65 to 1.1 for eight in ten. About a quarter of those were measured as diffusivities, which we multiplied by our own heat capacities. For 19 oxide and nitride films the median was 0.8 too, but that range was 0.5 to 1.6, and it predicted the changes between one laboratory's films no better than assuming none. In–Zn and In–Ga–Zn oxides read 0.45 to 0.75, and no oxide of Hf or Zr could be checked. Other temperatures are nearly unchecked, and the cold values can be much lower still, as Si₃N₄'s was at 100 K.", "numerical_tests": "In tests on three to fourteen oxide cells each, other k-points, a higher cutoff or HSE06 moved the value at 300 K by under 2%. Twice the atoms moved Al₂O₃'s by 2%, and SiO₂'s by −1 ± 8%. VASP's force constants, with our own sum, agreed within 3% in two cells.", "at_300_k_w_per_m_k": 0.96, "its_standard_error_over_the_cells": 0.03, "by_cell_at_300_k_w_per_m_k": {"1": 0.849, "2": 1.07, "3": 0.911, "4": 0.998, "5": 0.986, "6": 0.947}, "thermal_diffusivity_at_300_k_mm2_per_s": 0.457, "by_temperature_w_per_m_k": {"100 K": 0.4, "150 K": 0.606, "200 K": 0.761, "250 K": 0.875, "300 K": 0.96, "400 K": 1.07, "500 K": 1.14, "600 K": 1.18}}, "minimum_thermal_conductivity": {"method": "Cahill and Pohl's formula, for comparison, with the speeds of sound from Voigt's averages of VASP's r²SCAN+rVV10 elastic constants. For those a learned potential proposed how the ions follow a strain.", "known_error": "For about 75 oxides and nitrides, the value at 300 K was a median 1.0 times the measured one, and 0.7 to 1.6 for eight in ten. Such cells' Young's moduli average about a fifth under the measured ones, so the speeds are probably a tenth low.", "longitudinal_and_transverse_speeds_km_per_s": [6.89, 3.82], "at_300_k_w_per_m_k": 1.2, "at_high_temperature_w_per_m_k": 1.5}, "thermodynamics": {"method": "Our harmonic sums over the same r²SCAN+rVV10 modes of our DFT code, at constant volume.", "known_error": "They weren't checked against measurements. They leave out anharmonicity, expansion, the glass transition and the configurational entropy.", "heat_capacity_j_per_g_k": {"100 K": 0.191, "150 K": 0.312, "200 K": 0.418, "250 K": 0.506, "300 K": 0.579, "400 K": 0.683, "500 K": 0.75, "600 K": 0.794}, "vibrational_entropy_at_300_k_j_per_k_and_mole_of_atoms": 14.2, "zero_point_energy_mev_per_atom": 94.9}, "vibrations": {"method": "Our sums over the same harmonic r²SCAN+rVV10 modes and Allen–Feldman diffusivities of our DFT code, with the cells pooled. A participation ratio is 1 where all atoms share a mode's energy equally.", "known_error": "They weren't checked against measurements. In four cells of various glasses, VASP's wavenumbers agreed within about 5 cm⁻¹ (root mean square). So small a cell describes the lowest band poorly, and overstates a localised mode's participation ratio.", "columns": ["per cent of the modes", "their mean diffusivity in mm²/s", "per cent of the conductivity at 300 K", "their mean participation ratio at Γ", "per cent of the infrared intensity at Γ, by the Born charges of every cell"], "by_wavenumber_per_cm": {"0 to 100": [5.0, 0.697, 12.0, 0.1, 0.7], "100 to 200": [11.5, 0.57, 21.8, 0.35, 2.6], "200 to 300": [13.0, 0.545, 21.9, 0.46, 3.1], "300 to 400": [13.5, 0.492, 18.4, 0.46, 6.1], "400 to 500": [11.5, 0.409, 11.4, 0.44, 8.7], "500 to 600": [9.3, 0.328, 6.2, 0.38, 8.5], "600 to 700": [8.5, 0.248, 3.5, 0.31, 11.2], "700 to 800": [7.3, 0.19, 1.8, 0.21, 13.6], "800 to 900": [6.6, 0.181, 1.2, 0.17, 16.5], "900 to 1000": [6.7, 0.198, 1.0, 0.16, 15.4], "1000 to 1100": [4.8, 0.206, 0.6, 0.12, 8.7], "1100 to 1200": [2.1, 0.108, 0.1, 0.05, 4.2], "1200 to 1300": [0.3, 0.065, 0.0, 0.03, 0.6]}}, "dielectric_response": {"method": "Perturbation theory in r²SCAN+rVV10 by our DFT code, on a shifted 2×2×2 mesh, with the ions' part from the harmonic modes at Γ. One soft mode can dominate that part in a cell, so these are medians over every cell.", "known_error": "These weren't themselves checked against measurements. In 356 oxide cells both constants were a median 2% above those of a method in VASP, whose static constant erred by about 25% against measured oxides. That one was 1.6 to 1.8 times too high for five of nine films with much La or Zr, and only 0.4 to 0.6 of the four highest measured constants, those of Nb₂O₅, SrTa₂O₆, LaLuO₃ and a bismuth borate.", "electronic_dielectric_constant": 3.47, "static_dielectric_constant": 10.5, "mean_born_charges_e": {"Al": 2.76, "La": 3.99, "N": -2.33, "O": -2.02, "Si": 3.14}}, "run_times": ["r²SCAN+rVV10 relaxation, perturbation theory with a field and Allen–Feldman sums in our DFT code, 6 runs (96 to 101 atoms): 349 to 473 s each on 16 vCPUs (AMD EPYC)."]}